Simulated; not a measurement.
{"formula": "CaMgGa3", "space_group": "Cmcm", "property": "electric field gradients and quadrupole couplings", "method": {"name": "r²SCAN", "program": "dft", "known_error": "In our tests on 74 crystals, 83 quadrupole couplings of various elements lay typically 10% from the measured ones, and within 25% four times in five, though small ones can be far off."}, "notes": ["The gradients are for atoms at rest. Vzz is the tensor's principal value of largest size. A coupling is the size of eQVzz/h, for the isotope's tabulated quadrupole moment Q (Stone, IAEA, INDC(NDS)-0833, 2021). A site's number counts its element's sites in the structure's order."], "caution": "Some of these results are doubtful; see the notes after them.", "values": {"sites": {"Ca": {"Vzz_1e21_V_per_m2": -0.28, "asymmetry": 0.88, "isotope": "43Ca", "quadrupole_coupling_size_MHz": 0.274, "highest_NQR_line_MHz": 0.054}, "Mg": {"Vzz_1e21_V_per_m2": -1.39, "asymmetry": 0.36, "isotope": "25Mg", "quadrupole_coupling_size_MHz": 6.68, "highest_NQR_line_MHz": 1.95}, "Ga1": {"Vzz_1e21_V_per_m2": 3.18, "asymmetry": 0.7, "Vzz_axis": "along a", "isotope": "69Ga", "quadrupole_coupling_size_MHz": 13.2, "highest_NQR_line_MHz": 7.1}, "Ga2": {"Vzz_1e21_V_per_m2": 5.22, "asymmetry": 0.38, "Vzz_axis": "along a", "isotope": "69Ga", "quadrupole_coupling_size_MHz": 21.6, "highest_NQR_line_MHz": 11.1}, "Ga3": {"Vzz_1e21_V_per_m2": 6.89, "asymmetry": 0.26, "Vzz_axis": "along a", "isotope": "69Ga", "quadrupole_coupling_size_MHz": 28.5, "highest_NQR_line_MHz": 14.4}}}, "structure": {"cell": {"a": 4.254, "b": 24.243, "c": 4.195}, "sites": [["Ca", "4c", 0, 0.0773, 0.25], ["Mg", "4c", 0, 0.794, 0.25], ["Ga", "4c", 0, 0.3731, 0.25], ["Ga", "4c", 0, 0.4746, 0.25], ["Ga", "4c", 0, 0.682, 0.25]], "relaxed_in": "r²SCAN", "starting_structure": "a calculated one from the Alexandria database"}, "ground_state": {"method": "r²SCAN", "program": "dft", "energy_above_hull_meV_per_atom": 28, "magnetic_order": "none"}, "notes_on_the_results": {"notes": ["By Löwdin's projections, Ga1's p orbital along the axis of Vzz holds 0.96 electrons, and the two across it 0.83 each on average; Ga2's p orbital along the axis of Vzz holds 0.83 electrons, and the two across it 0.80 each on average; Ga3's p orbital along the axis of Vzz holds 0.91 electrons, and the two across it 0.96 each on average. These counts move charge from anions to cations, so they compare only between sites with like neighbours, and to about 0.03 electron. In our tests an imbalance of under 0.2 electron followed the gradient poorly.", "At Ca and Mg, a coarser mesh of k-points may change the gradient by up to a quarter, or by 0.04 × 10²¹ V/m² where it is small.", "Where the asymmetry is near 1, Vzz's sign and axis say little.", "The remaining notes are on the crystal's structure and ground state.", "The crystal lies 28 meV per atom above another structure of this formula, one from OQMD in space group I-4m2."]}, "run_times": {"this_property": ["r²SCAN single point with electric field gradients, 2 runs (10 atoms): 13 s (880 k-points) and 28 s (1,920 k-points) on 16 vCPUs (AMD EPYC).", "r²SCAN single point (10 atoms, 384 k-points): 35 s on 4 vCPUs (AMD EPYC).", "Together these used 13 vCPU-minutes."]}}